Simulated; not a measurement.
{"formula": "NbV2Ir3", "space_group": "P4/mmm", "property": "orbital make-up of the electronic states", "method": {"name": "r²SCAN, with Löwdin's projections of the states", "program": "our DFT code", "known_error": "In our tests on 61 crystals, our DFT code and VASP agreed within 0.05 eV on a centre and 1 point on a share nine times in ten, but another choice of orbitals often changes a share by 10 to 60% of itself, and typically moves a centre by 0.1 eV, or by 0.3 for an early metal's d and 0.7 for a metal's p."}, "notes": ["Our DFT code projects the states on free atoms' orbitals, made orthogonal by Löwdin's method, and our own script averages over energy, so counts and shares are approximate.", "A shell's centre is the mean energy of the middle 80% of its filled states, over all its element's atoms, and its marks are the means around their 10% and 90% points. Its count includes its share of the bonds, so a formally empty shell has one too.", "Energies are from the Fermi level, and states are counted down to −12 eV, or −17 for Nb 4d and V 3d. A shell may have gaps between its marks, so its centre is a mean and needn't be a level. Weight in a distant band can pull a mark far out, and the centre too.", "Densities of states are of both spins, and are converged to about 5%, except beside narrow peaks and in dips. Those at the Fermi level are averaged over about 0.1 eV, so beside a steep edge they take in its tail.", "The rest of the states lies in shells that aren't named, such as most elements' outer s, or in no orbital, as between the atoms. Most metals' empty p shells aren't projected on, so their neighbours' counts and shares take in part of that weight.", "These states are calculated without spin–orbit coupling, which would split Ir 5d.", "The remaining notes are on the crystal's structure and ground state.", "r²SCAN can give a metal moments that are too large, or that the real one lacks, and can choose the wrong order."], "caution": "The crystal's structure or ground state is in some doubt; see the notes after the results.", "structure": {"cell": {"a": 2.801, "c": 11.051}, "sites": [["Nb", "1a", 0, 0, 0], ["V", "2g", 0, 0, 0.3379], ["Ir", "1d", 0.5, 0.5, 0.5], ["Ir", "2h", 0.5, 0.5, 0.1846]], "relaxed_in": "r²SCAN", "starting_structure": "a calculated one from the Alexandria database"}, "values": {"filled_shells": {"Nb 4d": {"electrons_per_atom": 4.2, "centre_eV": -2.66, "lower_mark_eV": -5.5, "upper_mark_eV": -0.5}, "V 3d": {"electrons_per_atom": 3.8, "centre_eV": -2.44, "lower_mark_eV": -5.3, "upper_mark_eV": -0.3}, "Ir 5d": {"electrons_per_atom": 7.9, "centre_eV": -3.54, "lower_mark_eV": -5.5, "upper_mark_eV": -1.3}}, "states_at_the_fermi_level_per_eV_per_atom": 0.78, "mean_states_per_eV_per_atom_in_ranges_from_the_fermi_level": {"−1.5 to 0 eV": 0.91, "−0.3 to 0 eV": 0.83, "0 to 0.3 eV": 0.74, "0 to 1.5 eV": 0.98}, "shares_at_the_fermi_level_percent": {"V 3d": 49, "Ir 5d": 24, "Nb 4d": 17, "the rest": 10}, "states_at_the_fermi_level_per_eV_per_atom_of_its_element": {"Nb 4d": 0.78, "V 3d": 1.14, "Ir 5d": 0.38}}, "ground_state": {"method": "r²SCAN", "program": "our DFT code", "energy_above_hull_meV_per_atom": 43, "magnetic_order": "ferromagnetic", "kind_of_order_is_decided_in_this_method": false}, "notes_on_the_results": {"notes": ["Within 1.5 eV of the Fermi level the density of states, per eV and atom and averaged over about 0.1 eV, is highest (1.44) at the upper end of that range. Within 1.5 eV of the Fermi level it is lowest (0.70) at +0.30 eV.", "The remaining notes are on the crystal's structure and ground state.", "The magnetic order is undecided, since the lowest states are too close to rank with confidence."]}, "run_times": {"this_property": ["Our DFT code, r²SCAN single point with density of states (6 atoms, 676 k-points, 3,174-point k-mesh for the density of states, spin-polarised): 27 s on 16 vCPUs (AMD EPYC)."]}}